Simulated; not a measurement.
{"formula": "NaAgZr2F11", "space_group": "P-1", "property": "effective masses", "method": {"name": "r²SCAN without spin–orbit coupling or phonons, as the bare bands' conductivity masses, averaged over each edge's carriers at 300 K", "program": "The DFT code and BoltzTraP2 26.3.1", "known_error": "We have no test on magnets or on bands as narrow as its electrons' and holes', whose masses depend strongly on the functional, and whose real carriers often hop as small polarons."}, "notes": ["A carrier's mass is the harmonic mean over directions.", "The distance to the next band is the least at one k-point, among the states within 0.1 eV of the edge.", "A density-of-states mass is that of one band with both spins which would hold as many carriers.", "The moments are held in their order, which a real crystal may have lost at 300 K. Another order, even of nearly the same energy, can halve or double a heavy mass.", "Values are capped at 50 mₑ. A heavier mass is only rough, and the interpolation's noise can make it far too light.", "Coordinates of k are in the reciprocal axes of the conventional cell.", "The remaining notes are on the crystal's structure and ground state.", "r²SCAN can choose the wrong magnetic order, or give one to a crystal that really has none."], "caution": "Some of these results are doubtful; see the notes after them.", "structure": {"cell": {"a": 5.563, "b": 5.894, "c": 7.83, "alpha": 111.41, "beta": 95.78, "gamma": 105.88}, "sites": [["Na", "1a", 0, 0, 0], ["Ag", "1g", 0, 0.5, 0.5], ["Zr", "2i", 0.4906, 0.2631, 0.7695], ["F", "1f", 0.5, 0, 0.5], ["F", "2i", 0.2236, 0.9351, 0.7385], ["F", "2i", 0.2744, 0.5089, 0.3413], ["F", "2i", 0.2248, 0.8069, 0.1163], ["F", "2i", 0.2029, 0.3566, 0.6615], ["F", "2i", 0.3568, 0.3395, 0.0265]], "relaxed_in": "r²SCAN", "starting_structure": "a measured one from the Crystallography Open Database"}, "values": {"electron_mass_mₑ": 16, "electron_masses_by_direction_mₑ": {"at 17° from the normal to the bc plane": 7.2, "at 8° from b": 25, "at 2° from the normal to the ab plane": "over 50"}, "electron_density_of_states_mass_mₑ": 7.7, "effective_density_of_conduction_states_at_300_K_per_cm3": 5.4e+20, "conduction_bottom_at": "zone-boundary point k = (0, 0.5, 0)", "distance_to_the_next_conduction_band_of_its_spin_eV": 4.2, "distance_to_the_conduction_bottom_of_the_other_spin_eV": 4.28, "hole_mass_mₑ": 16, "hole_masses_by_direction_mₑ": {"along [110]": 5.8, "at 8° from [011]": "over 50", "at 16° from [1−11]": "over 50"}, "hole_density_of_states_mass_mₑ": 14, "effective_density_of_valence_states_at_300_K_per_cm3": 1.3e+21, "valence_top_at": "zone-boundary point k = (0.5, −0.5, 0.5)", "distance_to_the_next_valence_band_of_its_spin_eV": 0.9, "distance_to_the_valence_top_of_the_other_spin_eV": 0.21}, "ground_state": {"method": "r²SCAN", "program": "dft", "energy_above_hull_meV_per_atom": 26, "magnetic_order": "ferromagnetic", "kind_of_order_is_decided_in_this_method": false}, "notes_on_the_results": {"notes": ["Electrons, whose edge lies at the zone-boundary point k = (0, 0.5, 0): 7.19 mₑ at 17° from the normal to the bc plane, 25.1 at 8° from b and 100 at 2° from the normal to the ab plane, with a harmonic mean of 15.9. Their density-of-states mass, that of one band with both spins which would hold as many carriers as all their valleys do, is 7.74 mₑ. At the edge's own wavevector, the next band of its spin lies 4.52 eV higher. Among the states within 0.1 eV of the edge, that vertical distance falls to about 4.20 eV. The other spin's edge lies about 4.28 eV higher.", "Holes, whose edge lies at the zone-boundary point k = (0.5, −0.5, 0.5): 5.80 mₑ along [110], 110 at 8° from [011] and 240 at 16° from [1−11], with a harmonic mean of 16.1. Their density-of-states mass, that of one band with both spins which would hold as many carriers as all their valleys do, is 13.7 mₑ. At the edge's own wavevector, the next band of its spin lies 1.04 eV lower. Among the states within 0.1 eV of the edge, that vertical distance falls to about 0.90 eV. The other spin's edge lies about 0.21 eV lower.", "HSE06 puts the valence top at zone-boundary point k = (0, 0, 0.5), so the holes' masses may differ from these.", "The gap of these bands, 1.17 eV, is well under HSE06's, 3.09, so their edges may be other states than the real ones, or have other shapes.", "The remaining notes are on the crystal's structure and ground state.", "The crystal's relaxation moved far from the starting structure.", "The magnetic order is undecided, since the lowest states are too close to rank with confidence.", "Without a U, the gap in r²SCAN of a compound with moments on an open d shell can be several times too narrow."]}, "run_times": {"this_property": ["r²SCAN single point with band energies, 4 runs (15 atoms, 192 k-points, spin-polarised): from 30 s (bands at 136 k-points) to 53 s (bands at 320 k-points) on 16 vCPUs (AMD EPYC), summing to 2.8 min.", "BoltzTraP2, band interpolation and Boltzmann transport (15 atoms, 4 bands, 273 irreducible k-points): 4 s on 4 vCPUs (AMD EPYC).", "Together these used 45 vCPU-minutes."]}}